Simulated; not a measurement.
{"formula": "Ta4MnCo", "space_group": "I422", "property": "Bader charges", "method": {"name": "r²SCAN, with Bader's analysis of the density", "program": "our DFT code", "known_error": "In our tests on over 100 crystals, our DFT code's and VASP's mean charges of an element differed by 0.01 e in the median, and by about 0.3 e at most, in perchlorates, where our DFT code's match a calculation with all the electrons."}, "notes": ["A Bader charge is not an oxidation state: in a salt it's usually smaller, and in an alloy it also counts how the atoms share the space.", "Our own script averages the atoms' charges, and gives any maximum of the density on a bond between two like atoms of a non-metal or metalloid to those atoms.", "Electrons between the atoms, as in an electride, count as an atom's unless the density has a maximum there.", "The values leave out spin–orbit coupling.", "The remaining notes are on the crystal's structure and ground state.", "r²SCAN puts the magnetic metals Cr, Fe and Co too low in energy beside many of their compounds, so one that has been made can seem unstable, most of all where that element is among its competing phases.", "r²SCAN can give a metal moments that are too large, or that the real one lacks, and can choose the wrong order."], "structure": {"cell": {"a": 6.18, "c": 4.965}, "sites": [["Ta", "8j", 0.3392, 0.8392, 0.25], ["Mn", "2a", 0, 0, 0], ["Co", "2b", 0, 0, 0.5]], "relaxed_in": "r²SCAN", "starting_structure": "a calculated one from the Alexandria database"}, "values": {"mean_charges_e": {"Ta": 0.57, "Mn": -0.85, "Co": -1.45}, "mean_basin_volumes_Å3": {"Ta": 16.4, "Mn": 14.1, "Co": 15.0}}, "ground_state": {"method": "r²SCAN", "program": "our DFT code", "energy_above_hull_meV_per_atom": 81, "magnetic_order": "ferromagnetic"}, "run_times": {"this_property": ["Our DFT code, r²SCAN single point with Bader charges (6 atoms, 1,280 k-points, spin-polarised): 2.9 min on 4 vCPUs (Intel Xeon)."]}}